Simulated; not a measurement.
{"material": "amorphous SiO₂/largely crystalline HfO₂ with an oxide layer of 75% Gd and 25% Ge", "family": "dipole layers between amorphous silica and largely crystalline hafnia", "design": {"dopant": "Ge", "codopant": "Gd", "share": 75}, "added_cations_1e14_per_cm2": {"Gd": 5.44, "Ge": 1.81}, "method": "Learned potentials made this structure. NEP89 quenched the two films, and PET-MAD relaxed them, and then, with every mass set to 25 u, melted the middle of the stack at 5000 K, held it at 3200 K for 4.5 ps, cooled it to 1400 K in 9 ps and then to 100 K, and relaxed it. r²SCAN in VASP at 420 eV (PAW, Γ point, dipole correction) then relaxed it for up to 12 steps, towards 0.12 eV/Å. Atoms tagged 0 stayed where the potentials put them, and those tagged 2 moved as one body. A threshold shift is the vacuum step of a blank, which is the same stack with a layer of HfO₂, less this stack's. The learned potential is poor for open 4f shells, so it melted Y in place of Gd, and only the DFT relaxation tells the two apart. There Gd is trivalent, with its 4f electrons held in the core, so their levels are left out of the gap. Our DFT code has no PAW file of Eu, Gd or Yb with 4f in the core, so VASP calculated these cells. The undoped ones are our DFT code's.", "check_against_measurements": "This method missed its check: for six elements, differences between mean shifts were 0.32 V off, where 0.25 was allowed and predicting no change gives 0.44. That supports a large change's direction, and not its size. The other quantities are unchecked. Measured with Gd alone, in other stacks: about −0.35 V from a cap of unknown dose, though +0.11 V without the gate's silicon overlayer (Caraveo-Frescas et al., Applied Physics Letters, 2012). No measured shift was compared for Ge.", "limits": "There is no silicon channel, gate metal or fixed charge, and the layer was put at the interface by hand. The potentials have no explicit long-range electrostatics. PET-MAD's energies favour large dipoles more than r²SCAN's do, so it probably exaggerates differences between layers. The slab's free faces can set its gap. The melt's height is fixed by an assumed volume for each oxide, which the added thickness mostly repeats.", "note": "This is one small glass. Its step scatters from glass to glass by 0.6 to 1.2 V, depending on the layer, so only the mean of many is a prediction. A state's shares are of its weight inside VASP's PAW spheres, and another division would give other shares.", "zero_of_the_shifts": "The blank only adds HfO₂ to HfO₂, which should shift nothing, yet its vacuum step lies 0.26 ± 0.05 V from that of the stack with no layer, for an unknown cause. So the zero of these shifts is unsure by about that much, and those from the blank were mostly more negative than the measured ones.", "threshold_shift_of_all_cells_V": {"mean": -0.382, "standard_error": 0.074, "cells": 127, "mean_from_the_stack_with_no_layer": -0.122}, "r2SCAN": {"vacuum_step_hafnia_less_silica_eV": -1.254, "slab_gap_eV": 4.199, "highest_filled_state_shares": {"O": 0.89, "Si": 0.0, "Hf": 0.03, "Ge": 0.01, "Gd": 0.07}, "lowest_empty_state_shares": {"O": 0.15, "Si": 0.0, "Hf": 0.85, "Ge": 0.0, "Gd": 0.0}, "threshold_shift_V": -0.69, "largest_force_left_eV_per_angstrom": 0.095, "dopants": {"Gd": {"effective_coordination_number": 5.62, "oxygen_bond_angstrom": 2.307, "share_of_its_oxygens_on_Si": 0.44, "share_of_its_oxygens_on_Hf": 0.6}, "Ge": {"effective_coordination_number": 4.37, "oxygen_bond_angstrom": 1.798, "share_of_its_oxygens_on_Si": 0.11, "share_of_its_oxygens_on_Hf": 0.78}}, "Si_O_Si_bridges": 43, "oxygens_on_one_Si": 10, "O_O_bonds": 0}, "structure_from_the_learned_potentials": {"cell_angstrom": [10.5, 10.5, 29.0], "elements": "O O O O O Si Si O Si Si Si Si O O O O O O Si O O O Si O Si Si O Si Si O O O O O O Si O O O O Si O O O O Si Si Si O O O Si Si Si O O O O O O O Si O O O Si O O Si Si O O Hf Hf O Hf Hf O Hf O O O O O Hf O O O O Hf O O Hf Hf Hf Hf Hf O Hf O O Hf Hf O O O O O O O O Hf O O Hf O Hf O O O O O Hf O O Hf O O O O O Hf O O O O Hf O Hf O O O Hf O Ge Gd O O O O Gd O Gd O O Ge O O O O O Gd Gd Gd O", "tags": "111000101010110100111100010011000101110011101011010100111101110001110000212121122211121111122121111122212111222222222221211111122122211121121222111111111111111111111", "positions_angstrom": [[7.315, 0.674, 9.671], [0.861, 7.966, 9.168], [0.305, 6.425, 11.172], [3.056, 2.138, 5.23], [9.836, 2.84, 7.523], [6.588, 8.017, 8.48], [9.987, 7.12, 12.416], [6.633, 6.939, 7.276], [2.481, 8.214, 9.121], [5.746, 5.693, 6.788], [6.041, 4.617, 12.672], [9.728, 3.36, 5.969], [9.408, 9.727, 10.351], [6.111, 5.968, 13.656], [7.892, 8.933, 8.325], [2.392, 0.447, 11.06], [4.562, 0.267, 6.398], [6.863, 2.815, 7.463], [7.61, 6.466, 10.718], [1.974, 2.985, 11.732], [6.369, 1.475, 12.076], [6.506, 7.41, 9.984], [1.737, 2.535, 6.064], [1.404, 1.349, 7.14], [3.181, 6.99, 6.643], [10.473, 6.625, 9.592], [0.522, 5.616, 8.472], [4.098, 9.515, 7.264], [9.671, 10.013, 11.926], [3.902, 9.483, 12.763], [2.936, 9.624, 8.416], [5.341, 8.984, 8.153], [10.031, 4.957, 6.094], [0.045, 0.952, 12.066], [1.696, 6.51, 6.242], [1.275, 1.595, 11.121], [3.094, 8.405, 10.594], [4.001, 6.426, 15.144], [3.284, 7.019, 8.278], [5.412, 4.876, 8.149], [3.552, 9.827, 11.253], [0.61, 1.798, 9.639], [6.73, 5.173, 11.267], [1.871, 3.975, 6.833], [7.126, 3.738, 13.475], [6.883, 3.196, 5.868], [2.425, 5.917, 15.043], [2.916, 3.593, 12.972], [3.531, 8.483, 6.142], [2.328, 4.953, 13.697], [0.426, 2.668, 5.108], [5.605, 6.587, 15.064], [5.512, 3.273, 8.263], [0.095, 1.511, 8.096], [8.827, 6.386, 9.587], [8.363, 7.114, 12.008], [4.495, 4.007, 12.569], [10.116, 6.287, 13.755], [6.562, 4.777, 5.739], [4.916, 0.006, 10.58], [8.319, 10.261, 12.72], [8.484, 10.204, 9.107], [9.449, 0.382, 7.998], [4.343, 6.039, 6.063], [8.344, 2.953, 5.261], [6.027, 1.224, 10.519], [5.539, 2.594, 9.746], [3.15, 9.126, 17.997], [0.892, 5.282, 6.934], [4.426, 1.811, 6.021], [4.299, 2.592, 7.444], [5.72, 2.302, 5.173], [7.424, 1.832, 23.462], [0.385, 2.746, 19.83], [2.171, 0.689, 23.881], [0.49, 8.124, 19.75], [3.923, 1.839, 23.461], [0.438, 9.456, 18.221], [9.183, 0.2, 18.446], [2.168, 5.942, 23.889], [0.42, 3.092, 21.883], [9.171, 8.382, 23.83], [3.952, 4.093, 18.242], [6.255, 5.848, 16.347], [3.923, 2.758, 19.784], [5.675, 0.688, 23.884], [7.27, 1.16, 18.299], [1.802, 7.406, 15.219], [5.704, 1.707, 20.077], [7.396, 2.84, 19.785], [9.126, 1.703, 19.955], [0.418, 5.617, 22.074], [3.918, 7.092, 23.459], [2.083, 0.402, 18.143], [9.171, 9.75, 22.352], [5.567, 5.344, 18.342], [7.466, 8.14, 19.825], [5.629, 4.231, 20.2], [9.351, 5.35, 18.492], [0.485, 6.761, 18.1], [9.168, 5.94, 23.892], [0.42, 1.835, 23.462], [5.672, 9.753, 22.356], [9.225, 10.276, 16.401], [5.67, 5.944, 23.888], [4.085, 1.088, 18.409], [9.233, 9.499, 20.24], [2.236, 4.221, 20.216], [7.423, 0.367, 22.064], [5.67, 3.13, 23.836], [9.171, 3.127, 23.844], [2.17, 9.756, 22.353], [2.167, 8.383, 23.825], [0.42, 8.343, 21.872], [7.421, 7.089, 23.461], [0.42, 0.37, 22.066], [9.17, 4.499, 22.369], [7.43, 3.09, 21.883], [5.667, 8.385, 23.831], [0.216, 1.559, 18.007], [3.921, 8.344, 21.873], [0.526, 4.135, 18.373], [2.24, 5.444, 18.479], [2.153, 9.457, 20.231], [2.109, 1.678, 19.796], [7.407, 9.349, 16.156], [2.199, 6.912, 19.965], [7.425, 8.339, 21.874], [3.92, 5.616, 22.076], [9.568, 3.142, 14.656], [3.924, 0.37, 22.068], [5.67, 4.504, 22.366], [2.172, 3.13, 23.836], [5.64, 9.526, 20.028], [9.232, 4.202, 20.232], [7.436, 4.379, 18.379], [0.419, 7.091, 23.458], [4.384, 0.273, 15.017], [3.806, 8.129, 19.606], [9.169, 0.684, 23.882], [9.051, 6.933, 19.752], [7.422, 5.616, 22.075], [2.168, 4.503, 22.365], [3.922, 3.092, 21.879], [5.678, 0.327, 18.676], [8.204, 1.804, 13.67], [7.934, 9.0, 18.145], [5.877, 6.952, 19.534], [5.826, 8.22, 14.982], [1.999, 5.004, 16.317], [0.031, 8.388, 16.152], [9.436, 4.967, 16.573], [0.475, 3.264, 16.262], [5.644, 9.664, 17.279], [10.444, 8.7, 12.533], [2.928, 1.132, 15.282], [1.927, 10.2, 15.861], [7.063, 0.415, 14.914], [2.76, 2.384, 14.053], [3.883, 6.644, 18.065], [2.382, 2.016, 16.691], [5.865, 10.125, 13.299], [3.733, 8.782, 15.941], [8.498, 5.281, 14.74], [8.524, 7.724, 15.656]]}, "structure_after_r2SCAN": {"cell_angstrom": [10.5, 10.5, 29.0], "elements": "O O O O O Si Si O Si Si Si Si O O O O O O Si O O O Si O Si Si O Si Si O O O O O O Si O O O O Si O O O O Si Si Si O O O Si Si Si O O O O O O O Si O O O Si O O Si Si O O Hf Hf O Hf Hf O Hf O O O O O Hf O O O O Hf O O Hf Hf Hf Hf Hf O Hf O O Hf Hf O O O O O O O O Hf O O Hf O Hf O O O O O Hf O O Hf O O O O O Hf O O O O Hf O Hf O O O Hf O Ge Gd O O O O Gd O Gd O O Ge O O O O O Gd Gd Gd O", "tags": "111000101010110100111100010011000101110011101011010100111101110001110000212121122211121111122121111122212111222222222221211111122122211121121222111111111111111111111", "positions_angstrom": [[7.273, 0.659, 9.587], [0.891, 7.998, 9.142], [0.396, 6.446, 11.125], [3.056, 2.138, 5.23], [9.836, 2.84, 7.523], [6.588, 8.017, 8.48], [10.124, 7.177, 12.373], [6.633, 6.939, 7.276], [2.51, 8.225, 9.139], [5.746, 5.693, 6.788], [6.101, 4.675, 12.557], [9.728, 3.36, 5.969], [9.428, 9.763, 10.312], [6.134, 6.127, 13.37], [7.892, 8.933, 8.325], [2.434, 0.462, 11.16], [4.562, 0.267, 6.398], [6.863, 2.815, 7.463], [7.688, 6.48, 10.697], [2.036, 3.054, 11.619], [6.567, 1.64, 11.967], [6.553, 7.432, 10.001], [1.737, 2.535, 6.064], [1.404, 1.349, 7.14], [3.181, 6.99, 6.643], [10.515, 6.66, 9.565], [0.522, 5.616, 8.472], [4.098, 9.515, 7.264], [9.722, 10.06, 11.876], [3.937, 9.404, 12.862], [2.936, 9.624, 8.416], [5.341, 8.984, 8.153], [10.031, 4.957, 6.094], [0.067, 1.018, 12.028], [1.696, 6.51, 6.242], [1.328, 1.635, 11.102], [3.124, 8.434, 10.614], [4.153, 6.664, 14.919], [3.284, 7.019, 8.278], [5.412, 4.876, 8.149], [3.568, 9.814, 11.368], [0.658, 1.786, 9.619], [6.867, 5.127, 11.146], [1.871, 3.975, 6.833], [7.122, 3.839, 13.472], [6.883, 3.196, 5.868], [2.579, 6.185, 14.758], [2.962, 3.791, 12.808], [3.531, 8.483, 6.142], [2.458, 5.238, 13.404], [0.426, 2.668, 5.108], [5.75, 6.779, 14.801], [5.512, 3.273, 8.263], [0.095, 1.511, 8.096], [8.878, 6.455, 9.552], [8.48, 7.068, 12.006], [4.558, 4.063, 12.413], [10.341, 6.419, 13.734], [6.562, 4.777, 5.739], [4.969, 0.05, 10.775], [8.368, 10.261, 12.665], [8.478, 10.206, 9.084], [9.449, 0.382, 7.998], [4.343, 6.039, 6.063], [8.344, 2.953, 5.261], [6.071, 1.274, 10.494], [5.497, 2.596, 9.732], [3.344, 9.286, 17.655], [0.892, 5.282, 6.934], [4.426, 1.811, 6.021], [4.299, 2.592, 7.444], [5.72, 2.302, 5.173], [7.701, 2.056, 23.149], [0.638, 2.96, 19.536], [2.448, 0.913, 23.568], [0.746, 8.344, 19.46], [4.2, 2.063, 23.148], [0.654, 9.67, 17.953], [9.432, 0.431, 18.154], [2.445, 6.166, 23.576], [0.698, 3.316, 21.57], [9.448, 8.606, 23.518], [4.22, 4.299, 17.963], [6.45, 6.006, 16.039], [4.166, 2.964, 19.493], [5.953, 0.912, 23.572], [7.529, 1.378, 18.015], [1.983, 7.686, 14.89], [5.971, 1.954, 19.784], [7.656, 3.064, 19.492], [9.372, 1.938, 19.652], [0.696, 5.842, 21.762], [4.196, 7.316, 23.146], [2.318, 0.577, 17.943], [9.449, 9.974, 22.04], [5.829, 5.542, 18.071], [7.745, 8.363, 19.545], [5.897, 4.462, 19.906], [9.628, 5.569, 18.251], [0.733, 6.982, 17.834], [9.446, 6.164, 23.579], [0.698, 2.059, 23.149], [5.95, 9.977, 22.043], [9.42, 10.488, 16.101], [5.948, 6.168, 23.576], [4.313, 1.233, 18.22], [9.49, 9.737, 19.952], [2.518, 4.456, 19.926], [7.701, 0.591, 21.751], [5.948, 3.355, 23.523], [9.449, 3.351, 23.532], [2.447, 9.98, 22.04], [2.445, 8.607, 23.512], [0.697, 8.568, 21.559], [7.699, 7.313, 23.148], [0.697, 0.594, 21.754], [9.448, 4.723, 22.057], [7.708, 3.314, 21.57], [5.944, 8.609, 23.518], [0.47, 1.755, 17.748], [4.199, 8.568, 21.56], [0.797, 4.364, 18.111], [2.511, 5.662, 18.209], [2.426, 9.704, 19.903], [2.352, 1.916, 19.546], [7.594, 9.536, 15.936], [2.462, 7.162, 19.653], [7.703, 8.563, 21.562], [4.197, 5.841, 21.763], [9.714, 3.376, 14.425], [4.202, 0.594, 21.756], [5.948, 4.729, 22.054], [2.45, 3.354, 23.524], [5.93, 9.739, 19.77], [9.501, 4.42, 19.951], [7.708, 4.603, 18.103], [0.696, 7.315, 23.146], [4.552, 0.663, 14.71], [4.069, 8.358, 19.259], [9.447, 0.908, 23.57], [9.33, 7.166, 19.482], [7.7, 5.84, 21.762], [2.445, 4.727, 22.052], [4.2, 3.316, 21.566], [5.943, 0.54, 18.42], [8.36, 1.946, 13.552], [8.223, 9.212, 17.867], [6.203, 7.172, 19.188], [6.027, 8.4, 14.739], [2.211, 5.283, 16.053], [0.182, 8.526, 15.921], [9.697, 5.189, 16.35], [0.734, 3.495, 15.962], [5.871, 9.85, 17.051], [10.548, 8.767, 12.436], [3.115, 1.461, 15.167], [2.099, 10.534, 15.656], [7.161, 0.615, 14.779], [2.658, 2.753, 14.038], [4.162, 6.827, 17.832], [2.679, 2.298, 16.624], [6.006, 10.261, 13.146], [3.843, 9.048, 15.505], [8.586, 5.433, 14.596], [8.653, 7.894, 15.423]]}, "run_times": ["melt and quench of 2 cells with the learned potential PET-MAD, 64 runs (165 atoms): 3,140 to 6,475 s each on 4 vCPUs (AMD EPYC, Intel Xeon).", "r²SCAN relaxation in VASP, 128 runs (165 atoms): 1,196 to 7,557 s each on 16 vCPUs (AMD EPYC, Intel Xeon).", "HSE06 single point in VASP, 4 runs (165 atoms): 1,632 to 2,377 s each on 16 vCPUs (AMD EPYC)."]}